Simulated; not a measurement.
{"formula": "Ca6HfO8", "space_group": "Fm-3m", "property": "point defect", "of": {"defect": "Hf on Ca's site"}, "method": {"name": "HSE06 supercell at one k-point, with the atoms held where r²SCAN left them after a search in PBEsol, and corrected for its size, with a higher spin's energy counted from its closed shell's by a second code", "program": "VASP 6.6.1, with our DFT code for the band gap and the permittivities, our DFT code for the energy of a higher spin against its closed shell, and pydefect 0.10.1 for the correction", "known_error": "This sort of defect wasn't checked systematically, but donors' levels deeper than 0.1 eV were 0.3 eV from measured ones on average, and anion vacancies' 0.5 eV. None of those checks against measurement had a state whose energy was counted from its closed shell's by a second code, as one is here."}, "notes": ["Where Hf has a partly filled d or f shell, its levels are less sure, since its structures and spins come from semilocal functionals, and a hybrid too can misplace such a shell.", "The remaining notes are on the crystal's structure and ground state.", "The gap in r²SCAN is typically 20 to 30% too narrow, by our tests."], "caution": "Some of these results are doubtful; see the notes after them.", "structure": {"cell": {"a": 9.529}, "sites": [["Ca", "24d", 0, 0.25, 0.25], ["Hf", "4a", 0, 0, 0], ["O", "8c", 0.25, 0.25, 0.25], ["O", "24e", 0.2202, 0, 0]], "relaxed_in": "r²SCAN", "starting_structure": "a calculated one from the Materials Project"}, "values": {"host_band_gap_eV": 5.85, "stable_charges": [2, 1, 0, -1], "transition_levels": [{"charges": "+2/+1", "above_valence_band_eV": 5.17, "below_conduction_band_eV": 0.67}, {"charges": "+1/0", "above_valence_band_eV": 5.61, "below_conduction_band_eV": 0.24}, {"charges": "0/-1", "above_valence_band_eV": 5.72, "below_conduction_band_eV": 0.13}]}, "ground_state": {"method": "r²SCAN", "program": "our DFT code", "energy_above_hull_meV_per_atom": 12, "magnetic_order": "none"}, "notes_on_the_results": {"notes": ["Charges from +2 to −4 were calculated, in a supercell of 60 atoms whose images lie 9.5 Å apart. There, at one mean-value k-point, away from Γ, VASP relaxed 27 defect structures with PBEsol, and then, with r²SCAN, the best at each charge that the defect held. A relaxation stops, often at its first step in the second functional, once it is predicted to gain under 4 meV more in the first or 8 meV in the second, and that gain is counted. One that runs out of steps may have up to 50 meV left. The size correction (after Kumagai and Oba) uses a static permittivity of 12.4.", "VASP then ran HSE06 on four of the defect's structures and on the perfect cell, with the atoms held. Those are the states that were stable in r²SCAN or might become so, with any other spin that lay lowest in PBEsol but that neither of the two could hold, and the hybrid hasn't tested any other charge. The valence-band top is the perfect cell's highest level, moved by r²SCAN's step from its k-point to the true top, and the gap of 5.8 eV is HSE06's by our DFT code. These values leave out spin–orbit coupling, which narrows the ground state's gap by 0.04 eV.", "As the Fermi level rises through the gap, the defect's charge goes from +2 to +1, then 0, then −1. (+2/+1) lies 5.17 eV above the valence-band top and 0.67 eV below the conduction-band bottom. (+1/0) lies 5.61 eV above the valence-band top and 0.24 eV below the conduction-band bottom. (0/−1) lies 5.72 eV above the valence-band top and 0.13 eV below the conduction-band bottom.", "Counting from the valence-band top, the study from r²SCAN's energies, in the same gap, has (+2/+1) at 5.03 eV; (+1/0) at 5.38 eV; (0/−1) at 5.64 eV. That study's figures are by VASP.", "At a charge of +2, it has 6 O at 2.14 Å, where Ca had 6 O at 2.39 Å. At a charge of +1, with one unpaired electron and 62% of the atoms' spin on one Hf, it has 6 O at 2.17 to 2.21 Å, where Ca had 6 O at 2.39 Å. At a charge of 0, with two unpaired electrons and 38% of the atoms' spin on one Hf, it has 6 O at 2.22 to 2.27 Å, where Ca had 6 O at 2.39 Å. At a charge of −1, with three unpaired electrons and 63% of the atoms' spin on one Hf, it has 6 O at 2.35 Å, where Ca had 6 O at 2.39 Å.", "Where a closed shell's last filled and first empty orbitals lay close in energy and were at least partly localised, our DFT code relaxed it in r²SCAN both without spin and as a triplet. For the charge of 0, where they lay 0.31 eV apart, the triplet was then relaxed in VASP too, and there it lies 0.07 eV higher than the closed shell. So the spin at 0 is unsure in r²SCAN. Our DFT code then ran HSE06 on both spins, each held at its own structure in r²SCAN. The higher spin's energy is VASP's for the closed shell plus our DFT code's difference, and its atoms' spins are our DFT code's, by Hirshfeld's partition. In HSE06 the triplet at 0 is 0.03 eV lower than the closed shell, and takes its place. That is too near for HSE06 to settle the spin. No state with opposed spins and no net moment was sought.", "Each charge's spin was chosen at a k-point that splits degenerate levels, and in PBEsol unless another came close there or a triplet was run as above, so a higher one may be the true one. Only the nearest neighbours are listed, so longer bonds may be left out.", "The charge 0 is stable by only 0.05 eV, which is within this method's error, so it may not be stable at all. HSE06 often makes so wide a gap too narrow, by a few tenths of an eV or, in the widest, by over 2 eV, so levels may lie further from one edge or both than is given, and one just inside the true gap may be missed."]}, "run_times": {"this_property": ["Our DFT code, r²SCAN single point (15 atoms, 4×4×4 k-mesh): 7 s on 4 vCPUs (AMD EPYC).", "Our DFT code, HSE06 single point (15 atoms, 3×3×3 k-mesh): 24 s on 16 vCPUs (AMD EPYC).", "Our DFT code, r²SCAN single point with band energies (15 atoms, 5×5×5 k-mesh, bands at 4 k-points): 7 s on 4 vCPUs (AMD EPYC).", "Our DFT code, r²SCAN DFPT Γ-point phonons, permittivity and Born charges with their ground state (15 atoms, 4×4×4 k-mesh, further k-points of its own for the field's response): 23 s on 16 vCPUs (AMD EPYC).", "pydefect, finite-size charge corrections, 30 runs: 2 to 3 s each on 4 vCPUs (AMD EPYC), summing to 84 s.", "Our DFT code, r²SCAN relaxation of a supercell's atoms, to compare its spins, 2 runs (60 atoms, 1 k-point): 97 s (2 steps) and 8.3 min (spin-polarised, 4 steps) on 4 vCPUs (Intel Xeon).", "Our DFT code, HSE06 single point of a supercell, to compare its spins, 2 runs (60 atoms, 1 k-point): 6.8 min and 17 min (spin-polarised) on 4 vCPUs (Intel Xeon).", "Its runs, timed or not, include those on the perfect crystal, and the semilocal search for the defect's structures."]}}